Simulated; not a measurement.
{"molecule": "Ir(C2H4)", "what": "The cross section and rate for the ionisation of (ethylene)iridium by electrons, with its polarisability, in the gas", "formula": "C2H4Ir", "ligands": {"C2H4": "ethylene"}, "about": "Each species is calculated as one molecule in vacuum, in its lowest form found. Molecules are chosen to fill series, and some have never been made.", "series": ["The ions of M(C2H4), in the gas", "The ions of IrL (L neutral), in the gas"], "method": {"structure": "The lowest form found of the neutral, a doublet, from starts that the learned potential OrbMol-v2 proposed. It was relaxed in ωB97X-D3(BJ), in PySCF.", "cross_section": "The binary-encounter-Bethe (BEB) model of Kim and Rudd (Phys. Rev. A 50, 3954), a formula with no fitted constant, on the binding and kinetic energies of Hartree–Fock orbitals from PySCF 2.15.1. Those are in def2-TZVP. The level with the largest share (86%) of the orbital that ωB97X-D3(BJ)'s ion lacks is moved to ωB97M-V's vertical ionisation energy, as is any that lies above that, and the others keep Hartree–Fock's energies, which are often too deep. The rates depend strongly on those levels, so they're rougher than the peak. It's the total over all the ions that a collision gives, but leaves out excitation followed by autoionisation. Orbitals of like energies are listed together. Atoms beyond Ne have that basis uncontracted, and SBKJC core potentials, after Huo and Kim (Chem. Phys. Lett. 319, 576). Ionisation from those cores is left out.", "on_G₀W₀'s_levels": "The same sum, on ωB97X-D3(BJ)'s orbitals in that basis, with their binding energies from PySCF's G₀W₀ (density-fitted, by analytic continuation), and with no level moved. Each estimates a band of the photoelectron spectrum, without spin–orbit coupling, though beyond about 20 eV a real band often breaks up into satellites. Levels that DFT puts deeper than 40 eV only keep DFT's energies, and are marked so. A level's make-up is Löwdin's, in the free atoms' orbitals. Each spin has levels of its own, which only roughly stand for the ion's multiplets.", "dipole_and_polarisability": "ωB97M-V without its VV10 term, in PySCF, with all electrons in x2c-TZVPPall and diffuse functions. The polarisability is the electronic part alone, from the dipole in small static fields."}, "checks_against_measurements": ["On 1 measured peak cross section of a transition metal's compound, BEB on Hartree–Fock's levels is off by 0.30 Å² (2.0%), but that is too few to judge. BEB on G₀W₀'s levels is off by 9.7%.", "The rates, and the cross sections away from the peak, aren't checked.", "On 23 measured first photoelectron bands of transition metals' compounds (mostly closed shells), G₀W₀ is off by a mean of 0.25 eV (2.6%) and at most 0.7 eV, which passes the limit of 5% that was set beforehand. Their deeper levels aren't checked.", "On 16 measured polarisabilities (of hydrides, halides, three metallocenes and OsO4), ωB97M-V is off by a mean of 0.31 Å³ (3.6%), which passes the limit of 6% that was set beforehand, as do its trends. It had no case like this one, so this counts as unchecked."], "vertical_ionisation_energy_eV": {"ωB97M-V": 7.49, "PBE0-D3(BJ)": 7.48, "r²SCAN-D4": 7.55, "B2GP-PLYP-D3(BJ)": 7.67, "CCSD(T)": 7.66}, "Hartree–Fock_orbitals_[binding_eV,kinetic_eV,electrons]": [[6.6, 24.8, 1, "moved to the ionisation energy"], [9.4, 37.9, 1], [9.7, 56.5, 2], [9.9, 44.5, 1], [10.7, 58.4, 2], [11.3, 51.5, 1], [11.4, 58.2, 1], [12.0, 41.5, 1], [12.3, 32.0, 1], [14.0, 29.3, 2], [16.5, 33.3, 2], [17.5, 25.6, 2], [22.1, 34.2, 2], [28.1, 38.9, 2], [63.3, 60.3, 2], [64.4, 59.9, 1], [67.0, 59.7, 3], [111.5, 45.9, 1], [113.9, 45.3, 1], [305.7, 435.9, 4]], "BEB_cross_section_Å²": {"8 eV": 0.0785, "10 eV": 0.466, "12 eV": 1.34, "15 eV": 3.01, "20 eV": 5.6, "30 eV": 9.02, "50 eV": 11.6, "70 eV": 12.0, "100 eV": 11.6, "200 eV": 9.14, "500 eV": 5.37, "1000 eV": 3.26}, "its_peak": {"eV": 70, "Å²": 12.0}, "BEB_rate_coefficient_for_Maxwellian_electrons_m³_per_s": {"kT = 2 eV": {"value": 7.2e-16, "with_the_methods'_highest_and_lowest_ionisation_energies": [6.7e-16, 7.2e-16]}, "kT = 3 eV": {"value": 4.3e-15, "with_the_methods'_highest_and_lowest_ionisation_energies": [4.2e-15, 4.3e-15]}, "kT = 5 eV": {"value": 2.2e-14, "with_the_methods'_highest_and_lowest_ionisation_energies": [2.2e-14, 2.2e-14]}, "kT = 10 eV": {"value": 9.7e-14, "with_the_methods'_highest_and_lowest_ionisation_energies": [9.6e-14, 9.7e-14]}}, "on_G₀W₀'s_levels": {"G₀W₀_levels_[binding_eV,kinetic_eV,electrons,make-up]": [[7.2, 38.5, 1, "58% Ir 5d, 36% Ir 6s"], [7.7, 55.3, 1, "94% Ir 5d"], [7.9, 56.2, 1, "97% Ir 5d"], [8.0, 40.1, 1, "60% Ir 5d, 33% Ir 6s"], [8.3, 56.2, 2, "94% Ir 5d"], [8.8, 57.4, 1, "95% Ir 5d"], [9.4, 47.4, 1, "67% Ir 5d, 29% C 2p"], [9.8, 48.8, 1, "71% Ir 5d, 25% C 2p"], [11.3, 33.7, 2, "79% C 2p"], [13.0, 29.1, 2, "51% C 2p, 44% H 1s"], [15.0, 33.5, 2, "62% C 2p, 24% H 1s"], [15.9, 25.7, 2, "64% C 2p, 27% H 1s"], [19.6, 35.1, 2, "37% C 2s, 34% H 1s"], [24.2, 39.7, 2, "62% C 2s, 21% H 1s"], [57.6, 60.5, 3, "99% Ir 5p", "DFT's"], [58.5, 60.3, 3, "99% Ir 5p", "DFT's"], [101.1, 46.7, 2, "98% Ir 5s", "DFT's"], [279.7, 435.5, 4, "99% C 1s", "DFT's"]], "BEB_cross_section_Å²": {"8 eV": 0.126, "10 eV": 1.26, "12 eV": 2.68, "15 eV": 4.81, "20 eV": 7.96, "30 eV": 11.9, "50 eV": 14.5, "70 eV": 14.8, "100 eV": 14.1, "200 eV": 11.0, "500 eV": 6.37, "1000 eV": 3.84}, "its_peak": {"eV": 65, "Å²": 14.8}, "BEB_rate_coefficient_for_Maxwellian_electrons_m³_per_s": {"kT = 2 eV": 1.4e-15, "kT = 3 eV": 7.5e-15, "kT = 5 eV": 3.4e-14, "kT = 10 eV": 1.3e-13}, "agreement": "Its first level, at 7.22 eV, is 4% below ωB97M-V's vertical ionisation energy without its spin–orbit shift. Its peak is 24% above that on Hartree–Fock's levels, and its rate at kT = 3 eV is 73% above theirs."}, "in_ωB97M-V": {"dipole_moment_D": 0.67, "mean_polarisability_Å³": 10.1}, "atoms_in_ωB97X-D3(BJ)_Å": "Ir 0.000 0.000 0.000; C 1.512 0.920 0.991; C 0.933 1.802 0.022; H 1.296 1.059 2.048; H 2.481 0.463 0.796; H 1.461 2.011 -0.906; H 0.278 2.608 0.347", "run_times": ["ωB97X-D3(BJ) relaxations of a neutral species, with its vibrations, and its single points in four functionals and with spin–orbit coupling, and its ions at that structure, its Hartree–Fock orbitals and its dipole in small fields, in PySCF (7 atoms): 1,186 s on 4 vCPUs (AMD EPYC).", "ωB97X-D3(BJ) single points of a neutral and its cation, with the neutral's Hartree–Fock orbitals and G0W0 levels, in PySCF (7 atoms): 34 s on 4 vCPUs (AMD EPYC)."]}